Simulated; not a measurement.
{"fragment": "CCC", "formula": "C3", "face": "Mo(111)", "about": "Part of a network of reactions for the thermal atomic layer deposition of Mo on itself. The slab was cut from the crystal at rev-vdW-DF2's lattice (a = 3.149 Å), and is 9.7 Å thick, with its lowest 50% of atoms held. In rev-vdW-DF2 its surface energy is 8% above that of the lowest face that was tried, (110). In rev-vdW-DF2's tests of this slab with Cl, CO and an adatom, a finer k-mesh than the energies' moved an energy of adsorption by up to 0.03 eV (1.5%), a wider cell (where the site was the same) by 0.010 eV (0.6%), and more held layers by 0.06 eV (3.7%), where the percentages are of those energies' mean size.", "method": "Plane-wave PAW DFT. rev-vdW-DF2 made the structures and vibrations, from starts that learned potentials proposed, and r²SCAN+rVV10, optB88-vdW and RPBE are single points on those structures. optB88-vdW is close kin to rev-vdW-DF2, so their agreement shows little, and RPBE has no dispersion, so it binds large fragments too weakly. A star marks what is adsorbed. Each fragment is alone in its cell on a clean face, where a film that grows is crowded and rough. Energies are electronic, with no zero-point energy unless they say so. The slab is Mo84, with its lowest 42 atoms held, in a cell of 1.20 nm² by 25 Å, with a dipole correction. Its k-mesh is 2×2 shifted for structures and 3×3 shifted for energies, which are extrapolated from a Gaussian smearing of 0.2 eV. Each energy had a search for lower electronic states. rev-vdW-DF2's also tested for a magnet, and the other methods have spin only where it found one. Free molecules and solids were relaxed in rev-vdW-DF2 too, in cells and meshes of their own, and each method has one cutoff for them and the slab. Atoms count as bonded within 1.22 times the sum of their covalent radii plus 0.1 Å, and hollows of different stacking aren't told apart. Wavenumbers are with the slab held still, so by the reduced mass the stretch of a bond to one of its atoms is too low, by up to about half where that atom is much the lighter.", "search": "The learned potential PET-MAD relaxed 112 starts, which were made by docking it at random sites. It then tried 64 changes to the lowest. Another learned potential relaxed 144 more starts. DFT relaxed 4 of the proposed structures.", "known_errors": ["Against 9 binding energies of H, O and small molecules on Ru, Rh and Ir, derived from measurements, the mean absolute error was 0.33 eV (29% of the mean size) in rev-vdW-DF2, 0.49 (43%) in r²SCAN+rVV10, 0.33 (29%) in optB88-vdW and 0.29 (25%) in RPBE. In rev-vdW-DF2, all of them were too strong. RPBE's error is mostly that of NH₃ and two alkanes, which it binds too weakly or not at all. In rev-vdW-DF2, 7 differences between them of over 0.2 eV (0.61 on average) were 25% off, and 100% had the right sign. So rev-vdW-DF2 missed our pass mark (0.2 eV and 25%, with differences under 50% off and 85% right in sign). Trends between faces are barely tested. No measured case had a halogen, a precursor or a large ligand, or was on Mo or a compound.", "No measured case had B, Si, P, a bare cluster or a C–C scission, and the error in an energy of formation grows with each atom.", "A random 75 early fragments were searched again, about three times as hard and from another seed. In rev-vdW-DF2 that found a state over 0.1 eV lower (3% of a mean formation energy) in 6 of them, by at most 0.8 eV. The larger ones among them had had about 50 to 65 starts on PET-MAD, where later ones have 112."], "first_starts_that_became_something_else_on_PET-MAD": {"cyclo[CCC]*": 6}, "formation_energy_eV": {"reaction": "3 CH4(g) → CCC* + 6 H2(g)", "rev-vdW-DF2": 3.77, "r²SCAN+rVV10": 4.14, "optB88-vdW": 3.87, "RPBE": 4.74, "range": "0.97 eV, 23% of their mean size (0.37 eV without RPBE)", "signs": "agree"}, "formation_energy_per_atom_eV": {"rev-vdW-DF2": 1.26, "r²SCAN+rVV10": 1.38, "optB88-vdW": 1.29, "RPBE": 1.58}, "in_rev-vdW-DF2": {"bonded": "C to 4 Mo; C to 3 Mo; C to 2 Mo", "bonds_to_the_slab_Å": {"C1–Mo(s)": [2.1, 2.23, 2.25, 2.29], "C2–Mo(s)": [2.16, 2.4, 2.44], "C3–Mo(s)": [1.97, 2.2]}, "own_bonds_Å": {"C1–C2": 1.41, "C2–C3": 1.36}, "bader_charge_e": -1.91, "bader_charges_e": {"C1": -0.82, "C2": -0.49, "C3": -0.6}, "work_function_eV": {"clean": 4.27, "with_it": 4.46}, "d_band_centre_of_the_bonded_atoms_when_clean_eV": -0.16, "largest_move_of_a_slab_atom_Å": 0.3, "wavenumbers_cm-1": "208 325 337 357 382 485 559 1002 1401", "poses_and_their_eV_above_it_on_the_structures_mesh": [["C to 4 Mo; C to 3 Mo; C to 2 Mo", 0.0], ["C to 2 Mo; C to 3 Mo; C to 4 Mo", 0.05]], "structure_Å": "C1 0.00 0.00 0.53; C2 -1.34 -0.28 0.84; C3 -2.20 -1.31 1.08; Mo(s) -0.68 -0.85 -1.44; Mo(s) 1.15 1.25 -0.70; Mo(s) -1.44 1.72 0.04; Mo(s) 1.77 -1.27 0.05; Mo(s) -3.26 -0.37 -0.60; Mo(s) -2.40 -3.03 0.13"}, "doubts": ["Some of these results are doubtful; see the notes after them."], "notes_on_the_results": {"doubts": ["In DFT 1 of its 4 starts didn't stay whole, and the lowest of those became cyclo[CCC]*, so this minimum may be a high and short-lived one, whose energy is no guide to how strongly the face binds it."]}, "run_times": ["a search for a fragment's poses with the learned potential PET-MAD (87 atoms): 382 s on 16 vCPUs (AMD EPYC).", "relaxations with a learned potential, and not DFT (87 atoms): 22 s on one shared H100.", "rev-vdW-DF2 relaxation of a slab, 5 runs (84 to 87 atoms): 71 to 356 s each on 16 vCPUs (AMD EPYC, Intel Xeon).", "rev-vdW-DF2 single point on a slab, with a search for lower electronic states, 3 runs (84 to 87 atoms): 55 to 929 s each on 16 vCPUs (AMD EPYC, Intel Xeon).", "r²SCAN+rVV10 single point on a slab, with a search for lower electronic states, 2 runs (84 to 87 atoms): 183 to 346 s each on 16 vCPUs (AMD EPYC, Intel Xeon).", "optB88-vdW single point on a slab, with a search for lower electronic states, 2 runs (84 to 87 atoms): 81 to 260 s each on 16 vCPUs (Intel Xeon).", "RPBE single point on a slab, with a search for lower electronic states, 2 runs (84 to 87 atoms): 112 to 168 s each on 16 vCPUs (Intel Xeon).", "rev-vdW-DF2 force constants of an adsorbate by finite differences in the DFT code (87 atoms): 421 s on 16 vCPUs (AMD EPYC)."]}